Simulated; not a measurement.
{"formula": "OsO2", "space_group": "P4_2/mnm", "property": "the formation energy and the cohesive energy", "method": {"name": "the RPA on formation and cohesion, starting from the crystal as relaxed in r²SCAN", "program": "VASP 6.6.1", "as_run": ["VASP calculated the energy by the RPA, with exact exchange, on r²SCAN's orbitals, for the structure that r²SCAN relaxed, and moved no atom."], "by_quantity": ["formation energy, cohesive energy: RPA"], "in_general": "Exact exchange plus correlation in the random-phase approximation (RPA), on r²SCAN's orbitals, for the relaxed crystal, its elements and most free atoms, without vibrations. It takes metals and magnets. In our tests it missed 41 measured formation enthalpies by 0.05 eV per atom on average, and r²SCAN by 0.07. Twelve light insulators' cohesive energies were 0.1 to 0.4 eV per atom below the measurements in Goldzak et al. (2022). VASP gives the exchange and correlation energies. In a second check, our DFT code repeats them for the crystal and most elements, but no free atom. Our own scripts combine and extrapolate runs with several cutoffs, k-meshes, boxes and frozen cores.", "caveats": ["In our tests the RPA bound most nonmagnetic oxides and fluorides too weakly, usually by under 0.1 eV per atom, and at worst by about 0.2.", "The error is judged from the changes with the k-mesh and from tests against a second program. The cohesive energy's error also has an allowance for the free atoms, which is largest, and partly a guess, for an open d shell. Both errors leave out the RPA's own error.", "The RPA's orbitals, r²SCAN's and not PBEsol's, were chosen here partly because they matched measured energies and volumes slightly better, in tests that may have included this crystal."]}, "notes": ["VASP calculated the energy by the RPA, with exact exchange, on r²SCAN's orbitals, for the structure that r²SCAN relaxed, and moved no atom.", "The error is judged from the changes with the k-mesh and from tests against a second program. The cohesive energy's error also has an allowance for the free atoms, which is largest, and partly a guess, for an open d shell. Both errors leave out the RPA's own error. Between two forms of one formula the elements cancel, which usually leaves an error of 0.01 to 0.025 eV per atom. The calculations went as far as 80 k-points for OsO₂."], "values": {"formation_energy_by_the_RPA_in_eV_per_atom": -0.94, "cohesive_energy_by_the_RPA_in_eV_per_atom": 5.47}, "structure": {"cell": {"a": 4.466, "c": 3.193}, "sites": [["Os", "2a", 0, 0, 0], ["O", "4f", 0.3081, 0.3081, 0]], "relaxed_in": "r²SCAN", "starting_structure": "a measured one from the Crystallography Open Database"}, "notes_on_the_results": {"notes": ["Formation energy by the RPA: −0.94 ± 0.03 eV per atom, from hcp Os (space group P6_3/mmc) and O₂ molecules, whose energies were found beforehand. Solid Os is as r²SCAN+rVV10 relaxed it.", "r²SCAN itself gives a formation energy of −1.048 eV per atom. In our tests the RPA bound most nonmagnetic oxides and fluorides too weakly, usually by under 0.1 eV per atom, and at worst by about 0.2.", "Cohesive energy by the RPA: 5.47 ± 0.21 eV per atom, from free atoms, without zero-point motion. For comparison, it gives 8.7 ± 0.6 for hcp Os and 2.46 for O₂ molecules, in eV per atom.", "r²SCAN itself gives a cohesive energy of 5.65 eV per atom. On the same structure as the RPA, exact exchange alone gives 1.3 eV per atom. All of these leave out spin–orbit coupling, which lowers a free atom of Os, whose shell is open. That alone would make a measured cohesive energy lower."], "on_the_method": {"uncertainty_of_the_calculation": {"formation energy": "0.03 eV per atom", "cohesive energy": "0.21 eV per atom"}}}, "run_times": {"this_calculation": ["Choice of k-meshes: 1 s on 4 vCPUs (AMD EPYC).", "VASP, r²SCAN ground state (6 atoms, 18×18×18 k-mesh): 4.3 min on 16 vCPUs (Intel Xeon).", "VASP, RPA@r²SCAN total energy with its ground state (6 atoms, 12 k-points, 540 eV cutoff, all bands, 360 eV response cutoff): 14 min on 16 vCPUs (AMD EPYC).", "VASP, RPA@r²SCAN total energy at reduced cutoffs with its ground state, 2 runs (6 atoms, 400 eV cutoff, bands to 220 eV, 150 eV response cutoff): 67 s (12 k-points) and 2.5 min (36 k-points) on 16 vCPUs.", "VASP, RPA@r²SCAN total energy at reduced cutoffs with its ground state (6 atoms, 80 k-points, 400 eV cutoff, bands to 220 eV, 150 eV response cutoff): 6.8 min on 32 vCPUs (AMD EPYC).", "Together these used 9.4 vCPU-hours."]}}